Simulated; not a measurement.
{"formula": "AgInCr4Te8", "space_group": "F-43m", "property": "magnetic ground state among collinear orders", "method": {"name": "r²SCAN+rVV10", "program": "dft", "known_error": "On metals of V to Ni other than oxides and halides in our tests, it told rightly whether a magnet has a net moment or is an antiferromagnet in 82 of 96, made strong magnets' net moments 14% too large on average, and gave moments to 13 of 22 that have no magnetic order."}, "notes": ["The moments are spins alone, and a site's is that within a sphere whose radius is about 0.4 of its atom's shortest bond.", "A label such as Te1 counts that element's sites, in the structure's order.", "The values with spin–orbit coupling rest on a further run, with no atom moved and the spins started along c. All the others leave it out.", "The polarisation is averaged over about 0.1 eV.", "Moments that are too large can reverse the polarisation's sign, as they do in iron.", "In our tests, without rVV10, r²SCAN made most magnetic metals' net moments too large, a few by over half. A weak moment can be several times too large, and even a large one may not be real."], "caution": "Some of these results are doubtful; see the notes after them.", "structure": {"cell": {"a": 11.571}, "sites": [["Ag", "4a", 0, 0, 0], ["In", "4c", 0.25, 0.25, 0.25], ["Cr", "16e", 0.6287, 0.6287, 0.6287], ["Te", "16e", 0.389, 0.389, 0.389], ["Te", "16e", 0.8628, 0.8628, 0.8628]], "relaxed_in": "r²SCAN+rVV10", "starting_structure": "a calculated one, made by putting other elements into a structure from the Materials Project or the Crystallography Open Database and relaxing it with the learned potential PET-OMat"}, "values": {"magnetic_order": "ferromagnetic", "kind_of_order_is_decided_in_this_method": true, "net_moment_μB_per_formula_unit": 11.99, "magnetisation_T": 0.36, "site_moments_μB": {"Ag": -0.05, "Cr": 3.15, "Te1": -0.1, "Te2": -0.17}, "with_spin_orbit": {"sizes_of_spin_moments_μB": {"Cr": 3.17, "Te": 0.14}, "net_spin_moment_μB_per_formula_unit": 12.06}, "without_it_on_the_same_k_points": {"sizes_of_spin_moments_μB": {"Cr": 3.15, "Te": 0.14}, "net_spin_moment_μB_per_formula_unit": 11.97}, "list_of_orders": [{"order": "parallel spins", "energy_meV_per_magnetic_atom": 0}, {"order": "spins opposed in none of the Cr–Cr pairs at 3.97 Å, 2/3 at 4.21 Å and 2/3 at 7.09 Å", "energy_meV_per_magnetic_atom": 6.4}, {"order": "spins opposed in 2/3 of the Cr–Cr pairs at 3.97 Å, none at 4.21 Å and 2/3 at 7.09 Å", "energy_meV_per_magnetic_atom": 53}, {"order": "spins opposed in 2/3 of the Cr–Cr pairs at 3.97 Å, 2/3 at 4.21 Å and 1/3 at 7.09 Å", "energy_meV_per_magnetic_atom": 69}]}, "ground_state": {"method": "r²SCAN+rVV10", "program": "dft", "energy_above_hull_meV_per_atom": 0}, "notes_on_the_results": {"notes": ["By their coarse meshes of k-points, the list's energies can be several meV off.", "This is the lowest state found from five collinear starts. The list's distances and energies, per Cr, are from rougher runs with fewer k-points, on the structure relaxed from parallel spins. With the full k-points, and relaxed only where that promised a gain, the best other state lies 6.1 meV per Cr higher. The list leaves out further states, from +83 up.", "The majority spin has a gap of 0.14 eV, with the Fermi level within 0.05 eV of its lower edge.", "The ground state's bands, in r²SCAN+rVV10, touch or overlap only slightly, and that functional can close a real gap."]}}